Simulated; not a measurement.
{"formula": "Sr3As", "space_group": "R-3m", "property": "orbital make-up of the electronic states", "method": {"name": "r²SCAN+rVV10, with Löwdin's projections of the states", "program": "our DFT code", "known_error": "In our tests on 61 crystals, our DFT code and VASP agreed within 0.05 eV on a centre and 1 point on a share nine times in ten, but another choice of orbitals often changes a share by 10 to 60% of itself, and typically moves a centre by 0.1 eV, or by 0.3 for an early metal's d and 0.7 for a metal's p."}, "notes": ["Our DFT code projects the states on free atoms' orbitals, made orthogonal by Löwdin's method, and our own script averages over energy, so counts and shares are approximate."], "caution": "Some of these results are doubtful; see the notes after them.", "structure": {"cell": {"a": 4.509, "c": 32.516}, "sites": [["Sr", "3a", 0, 0, 0], ["Sr", "6c", 0, 0, 0.2159], ["As", "3b", 0, 0, 0.5]], "relaxed_in": "r²SCAN+rVV10", "starting_structure": "a calculated one from the Alexandria database"}, "values": {"filled_shells": null, "shares_at_the_fermi_level_percent": null}, "ground_state": {"method": "r²SCAN+rVV10", "program": "our DFT code", "energy_above_hull_meV_per_atom": 108, "magnetic_order": "ferromagnetic", "kind_of_order_is_decided_in_this_method": false}, "notes_on_the_results": {"notes": ["A run for this analysis departs from the ground state's: a moment differs by 0.48 μB. So one of the two isn't converged, or they are in different states. For that reason its figures, which follow, don't count as the crystal's values. Filled states per atom, of the shells that this analysis covers, with their centre, and in brackets their mean energies around the 10% and the 90% mark: As 4s, 1.8 electrons at −9.78 eV (−9.96 to −8.89); As 4p, 5.0 electrons at −1.69 eV (−2.52 to −1.04). Energies are from the Fermi level, and states are counted down to −17 eV. A shell may have gaps between its marks, and a little weight in a distant band can pull either one far out.", "A run for this analysis departs from the ground state's: a moment differs by 0.48 μB. So one of the two isn't converged, or they are in different states. For that reason its figures, which follow, don't count as the crystal's values. States at the Fermi level, per eV and per atom of each element: Sr 4d 0.426, As 4s 0.005 and As 4p 0.141. So the states there are 66% Sr 4d, 7% As 4p and 26% in other orbitals. The d shell of Sr is wide enough to take in part of its neighbours' states, so its share can be too high. All the states, of both spins, per eV and atom: 0.482 at the Fermi level. Below it they average 0.649 over 0.3 eV and 0.697 over 1.5 eV, and above it 0.779 and 0.994. Averaged over about 0.1 eV, the curve that gives those means has 0.766 at its own Fermi level, so the figures at the Fermi level depend much on how the states are smeared and sampled. Within 1.5 eV of the Fermi level, and averaged over about 0.1 eV, that density is highest (1.71) at +1.00 eV. It is lowest (0.30) at −0.90 eV.", "The remaining notes are on the crystal's structure and ground state.", "The magnetic order is undecided, since no order with opposed spins was tried. DFT often gives a metal weak moments that the real one lacks, so this one's may not be real."]}, "run_times": {"this_property": ["Our DFT code, r²SCAN+rVV10 single point with density of states, 6 runs (4 atoms, 17×17×17 k-mesh for the density of states, spin-polarised): from 54 s to 2.5 min (both of those: 9×9×9 k-mesh) on 16 vCPUs, summing to 10 min.", "Of these, the runs added for the analysis of the shells (methods run: r²SCAN+rVV10) used 68 vCPU-minutes.", "Of these, the runs added for the analysis of the Fermi level (methods run: r²SCAN+rVV10) used 95 vCPU-minutes.", "A calculation may also rest on runs that weren't added for it."]}}